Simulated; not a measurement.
{"formula": "In2Ga9Al", "space_group": "P4/mmm", "property": "Bader charges", "method": {"name": "r²SCAN, with Bader's analysis of the density", "program": "our DFT code", "known_error": "In our tests on over 100 crystals, our DFT code's and VASP's mean charges of an element differed by 0.01 e in the median, and by about 0.3 e at most, in perchlorates, where our DFT code's match a calculation with all the electrons."}, "notes": ["Sites are numbered by element in the order of the structure's list, and are given only where an element's atoms differ by 0.05 e or more.", "A Bader charge is not an oxidation state: in a salt it's usually smaller, and in an alloy it also counts how the atoms share the space.", "Our own script averages the atoms' charges, and gives any maximum of the density on a bond between two like atoms of a non-metal or metalloid to those atoms.", "Electrons between the atoms, as in an electride, count as an atom's unless the density has a maximum there."], "caution": "The crystal's structure or ground state is in some doubt; see the notes after the results.", "structure": {"cell": {"a": 3.852, "c": 15.787}, "sites": [["In", "2g", 0, 0, 0.3505], ["Ga", "1c", 0.5, 0.5, 0], ["Ga", "2e", 0, 0.5, 0.5], ["Ga", "2h", 0.5, 0.5, 0.2706], ["Ga", "4i", 0, 0.5, 0.1408], ["Al", "1a", 0, 0, 0]], "relaxed_in": "r²SCAN", "starting_structure": "a calculated one from the Alexandria database"}, "values": {"mean_charges_e": {"In": 0.21, "Ga": -0.14, "Al": 0.82}, "charges_of_unlike_sites_e": {"Ga1": -0.54, "Ga2": -0.08, "Ga3": -0.08, "Ga4": -0.09}, "mean_basin_volumes_Å3": {"In": 24.1, "Ga": 19.2, "Al": 12.8}}, "ground_state": {"method": "r²SCAN", "program": "our DFT code", "energy_above_hull_meV_per_atom": 112, "magnetic_order": "none"}, "notes_on_the_results": {"notes": ["The remaining notes are on the crystal's structure and ground state.", "The crystal's relaxation moved far from the starting structure."]}, "run_times": {"this_property": ["Our DFT code, r²SCAN single point with Bader charges (12 atoms, 392 k-points): 28 s on 4 vCPUs (AMD EPYC)."]}}